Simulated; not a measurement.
{"formula": "ScIrPtZn", "space_group": "Pmmm", "property": "orbital make-up of the electronic states", "method": {"name": "r²SCAN, with Löwdin's projections of the states", "program": "our DFT code", "known_error": "In our tests on 61 crystals, our DFT code and VASP agreed within 0.05 eV on a centre and 1 point on a share nine times in ten, but another choice of orbitals often changes a share by 10 to 60% of itself, and typically moves a centre by 0.1 eV, or by 0.3 for an early metal's d and 0.7 for a metal's p."}, "notes": ["Our DFT code projects the states on free atoms' orbitals, made orthogonal by Löwdin's method, and our own script averages over energy, so counts and shares are approximate.", "A shell's centre is the mean energy of the middle 80% of its filled states, over all its element's atoms, and its marks are the means around their 10% and 90% points. Its count includes its share of the bonds, so a formally empty shell has one too.", "In our tests against measurement (in arXiv:1505.05245 and arXiv:2007.11150), r²SCAN put the d states of Zn and Cd 1.6 to 3.2 eV too high.", "Energies are from the Fermi level, and states are counted down to −12 eV, or −17 for Sc 3d and Zn 3d. A shell may have gaps between its marks, so its centre is a mean and needn't be a level. Weight in a distant band can pull a mark far out, and the centre too.", "Densities of states are of both spins, and are converged to about 5%, except beside narrow peaks and in dips. Those at the Fermi level are averaged over about 0.1 eV, so beside a steep edge they take in its tail.", "The d shell of Sc is wide enough to take in part of the neighbours' states, so its weight in the filled states and at the Fermi level can be too high.", "These states are calculated without spin–orbit coupling, which would split Ir 5d and Pt 5d."], "caution": "Some of these results are doubtful; see the notes after them.", "structure": {"cell": {"a": 3.556, "b": 4.098, "c": 4.175}, "sites": [["Sc", "1a", 0, 0, 0], ["Ir", "1f", 0.5, 0.5, 0], ["Pt", "1d", 0.5, 0, 0.5], ["Zn", "1g", 0, 0.5, 0.5]], "relaxed_in": "r²SCAN", "starting_structure": "a calculated one from the Alexandria database"}, "values": {"filled_shells": {"Sc 3d": {"electrons_per_atom": 2.0, "centre_eV": -3.34, "lower_mark_eV": -6.0, "upper_mark_eV": -1.0}, "Ir 5d": {"electrons_per_atom": 8.3, "centre_eV": -2.73, "lower_mark_eV": -5.1, "upper_mark_eV": -1.2}, "Pt 5d": {"electrons_per_atom": 9.1, "centre_eV": -3.86, "lower_mark_eV": -5.6, "upper_mark_eV": -1.9}, "Zn 3d": {"electrons_per_atom": 9.9, "centre_eV": -7.48, "lower_mark_eV": -7.7, "upper_mark_eV": -6.7}}, "states_at_the_fermi_level_per_eV_per_atom": 0.18, "mean_states_per_eV_per_atom_in_ranges_from_the_fermi_level": {"−1.5 to 0 eV": 0.47, "−0.3 to 0 eV": 0.15, "0 to 0.3 eV": 0.21, "0 to 1.5 eV": 0.37}, "shares_at_the_fermi_level_percent": {"Ir 5d": 24, "Sc 3d": 15, "Pt 5d": 11, "Zn 3d": 1, "the rest": 49}, "states_at_the_fermi_level_per_eV_per_atom_of_its_element": {"Sc 3d": 0.11, "Ir 5d": 0.17, "Pt 5d": 0.079, "Zn 3d": 0.009}}, "ground_state": {"method": "r²SCAN", "program": "our DFT code", "energy_above_hull_meV_per_atom": 0, "magnetic_order": "none"}, "notes_on_the_results": {"notes": ["Within 1.5 eV of the Fermi level the density of states, per eV and atom and averaged over about 0.1 eV, is highest (1.06) at the lower end of that range. Within 1.5 eV of the Fermi level it is lowest (0.15) at −0.20 eV.", "The rest of the states lies in shells that aren't named, such as most elements' outer s, or in no orbital, as between the atoms. At the Fermi level it is so large that the named shells are a poor description. Most metals' empty p shells aren't projected on, so their neighbours' counts and shares take in part of that weight."]}, "run_times": {"this_property": ["Our DFT code, r²SCAN single point with density of states (4 atoms, 810 k-points, 4,608-point k-mesh for the density of states): 51 s on 4 vCPUs (AMD EPYC)."]}}